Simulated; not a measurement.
{"formula": "Cu2TeS3", "space_group": "Cc", "property": "large polarons", "method": {"name": "r²SCAN, by Fröhlich's model and Feynman's solution of it, from the band masses, the Born charges and the vibrations at Γ", "program": "dft", "known_error": "In our tests on six simple semiconductors and halides, the electrons' coupling lay within 20% of the value that follows from measurements in five (listed by Devreese, arXiv:cond-mat/0004497) and was half of it in CuCl (whose measured phonon we took from memory), and holes, edges of d or f bands and compounds of Pb, Bi or Po weren't tested."}, "notes": ["Spin–orbit coupling is left out. Where an edge is made of the levels of Te, other than s levels, it can change that carrier's mass severalfold, and the other values change with the mass.", "Masses are in electron masses, at the polar phonons' energy from each band edge, and α is the Fröhlich coupling. The model leaves out short-range forces, which can trap a carrier whatever its α.", "Here k is in the reciprocal vectors of the cell that is given.", "The remaining notes are on the crystal's structure and ground state.", "r²SCAN puts Cu's and Ag's filled d levels too high, so such a compound's gap is typically 0.6 to 1.1 eV too narrow, and can close."], "caution": "Some of these results are doubtful; see the notes after them.", "structure": {"cell": {"a": 6.412, "b": 10.98, "c": 7.232, "beta": 108.11}, "sites": [["Cu", "4a", 0, 0.0588, 0], ["Cu", "4a", 0.0409, 0.2603, 0.5118], ["Te", "4a", 0.0145, 0.3691, 0.975], ["S", "4a", 0.3651, 0.058, 0.04], ["S", "4a", 0.4012, 0.3977, 0.1589], ["S", "4a", 0.4087, 0.281, 0.6783]], "relaxed_in": "r²SCAN", "starting_structure": "a calculated one from the Alexandria database"}, "values": {"electron_frohlich_coupling": 0.375, "electron_polaron_binding_meV": 8.8, "electron_polaron_mass_m_e": null, "hole_frohlich_coupling": 0.614, "hole_polaron_binding_meV": 14, "hole_polaron_mass_m_e": 1.8, "mean_longitudinal_polar_phonon_meV": 23}, "ground_state": {"method": "r²SCAN", "program": "dft", "energy_above_hull_meV_per_atom": 57, "magnetic_order": "none"}, "notes_on_the_results": {"notes": ["ε∞ is 11.66 and ε₀ is 15.2, and 1/ε∞ − 1/ε₀, as a mean over directions, is 0.0201. The longitudinal polar modes that screen most lie between 10 and 41 meV. One mean stands for them only roughly.", "Electrons, at a point near k = (0.73, 0, −0.37): the conductivity mass is 0.49, and α uses ⟨√m⟩² = 0.55. Summed over the polar modes, α is 0.38, and with a mean phonon of 23 meV the length √(ħ/2mω) is 17.3 Å. The polaron is bound by 8.8 meV, and its mass is 0.52. The conductivity mass and the polaron's mass are unsure, since they depend on how the band is interpolated and averaged between the calculated directions. So the polaron's mass counts as no value. Another valley at a point near k = (0.52, 0, −0.59), 0.06 eV further from the gap, is left out. By another interpolation of the bands, summed over the whole zone with any other valleys, the conductivity mass is about 0.56 instead.", "Holes, at Γ: the conductivity mass is 1.6, and α uses ⟨√m⟩² = 1.5, over 2 bands. Summed over the polar modes, α is 0.61, and with a mean phonon of 23 meV the length √(ħ/2mω) is 10.6 Å. The polaron is bound by 14.3 meV, and its mass is 1.8. By direction and band, the masses run from about 0.33 to 3.2 or more, so one mass stands for them only roughly. Another valley at a point near k = (0.32, 1, −0.26), 0.15 eV further from the gap, is left out.", "Each band within 0.12 eV of an edge is calculated out to 0.4 Å⁻¹ from it, and interpolated smoothly between the calculated directions. The conductivity mass is from the carriers' mean squared speed in those bands, by Boltzmann's weights. Their kT is set to two fifths of the phonons' energy, so that a parabolic band's current would be carried at that energy.", "For the coupling and the range of masses, a band is taken as a parabola in each direction, which understates α and the polaron's mass where it flattens further out. Where it doesn't reach the phonons' energy, the parabola is fitted where it comes nearest to that, and is rough. In the coupling, a split-off band counts by its Boltzmann factor at 300 K, or is left out if it's over 0.04 eV away and flat in some direction. A polaron's mass is the conductivity mass times the factor that Feynman's whole solution gives for the ellipsoid that best fits its band.", "With so narrow a calculated gap, ε∞ and a light band's mass can be far off, and the polarons' values with them."]}, "run_times": {"this_property": ["r²SCAN DFPT Γ-point phonons, permittivity and Born charges with their ground state (12 atoms, 100 k-points, further k-points of its own for the field's response): 2.6 min on 16 vCPUs (Intel Xeon).", "r²SCAN single point with band energies, 2 runs (12 atoms, 100 k-points): 9 s (bands at 105 k-points) and 11 s (bands at 196 k-points) on 16 vCPUs (AMD EPYC).", "r²SCAN single point with band energies, 6 runs (12 atoms, 100 k-points): from 12 s (bands at 20 k-points) to 18 s (bands at 10 k-points) on 4 vCPUs (AMD EPYC), summing to 88 s.", "r²SCAN single point with band energies (12 atoms, 100 k-points, bands at 10 k-points): 54 s on 4 vCPUs (Intel Xeon).", "Together these used 56 vCPU-minutes."]}}